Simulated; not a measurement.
{"formula": "RbPrS2", "space_group": "R-3m", "property": "phonon spectrum", "method": {"name": "harmonic phonons by finite displacements in r²SCAN+rVV10", "program": "Our DFT code for the forces and phonopy 4.13 for the interpolation, with our own scripts for the force constants and sums", "known_error": "In our tests of r²SCAN on insulators without moments, the highest optical frequency at Γ, without any longitudinal shift, was typically 1.3% from the measured one (91 crystals) and the entropy at 298 K 1.2% (62), with nine in ten within about 6 and 4%, but one soft polar mode was 30% too low."}, "notes": ["The force constants are from frozen waves at 8 distinct wavevectors, on a superlattice that is at least 16 Å across.", "The LO–TO splitting is from Born charges and ε∞ found by perturbation theory in our DFT code with r²SCAN.", "The optical frequencies at Γ are without the shift of the longitudinal modes.", "The sums over the modes are given whether or not the crystal survives to each temperature, and leave out anharmonicity and thermal expansion.", "The sums also lack the part of the 4f electrons that are held in the core.", "An instability between the calculated wavevectors could be missed, as could a weak one to a uniform strain.", "The Debye temperature is that of a Debye spectrum with the same mean frequency, and can lie far from the usual one, which rests on the sound waves.", "The dispersion's lines are in the reciprocal axes of the conventional cell, and run from Γ up to the wave that doubles the primitive cell. A point with * is interpolated, which is least sure for the lowest branches, and can make a real mode imaginary. At ζ = 0 the longitudinal modes have their shift for that direction.", "Wavevectors q are in the reciprocal axes of the conventional cell.", "Our tests of these vibrations against measurement had no crystal with a partly filled 4f shell in the core.", "The remaining notes are on the crystal's structure and ground state.", "Pr is calculated as trivalent, with its 4f electrons held in the core, so their moment and levels are left out. Its PAW file is pslibrary's, regenerated with an added f projector that was set by agreement with VASP.", "The gap in r²SCAN+rVV10 is usually too narrow, but the 4f levels that are left out, above all Pr's and Tb's, can really lie inside a wide gap, and make the real one narrower still."], "structure": {"cell": {"a": 4.229, "c": 22.899}, "sites": [["Rb", "3a", 0, 0, 0], ["Pr", "3b", 0, 0, 0.5], ["S", "6c", 0, 0, 0.2339]], "relaxed_in": "r²SCAN+rVV10", "starting_structure": "a measured one from the Crystallography Open Database"}, "values": {"has_imaginary_modes": false, "highest_frequency_cm-1": 286, "optical_frequencies_at_gamma_cm-1": [74, 74, 121, 167, 167, 207, 207, 227, 259], "highest_longitudinal_frequency_at_gamma_cm-1": 286, "frequencies_at_zone_boundary_cm-1": {"q = (0, 0, 3/2)": [42, 42, 63, 63, 72, 106, 167, 167, 207, 207, 265, 279], "q = (0, 1/2, 1)": [64, 65, 85, 88, 96, 148, 185, 202, 204, 207, 222, 265], "q = (1/2, 0, 1/2)": [68, 81, 83, 90, 92, 142, 184, 202, 208, 213, 221, 262]}, "dispersion_cm-1": {"(ζ, 0, 0)": {"ζ = 0": [0, 0, 0, 74, 74, 121, 167, 207, 207, 227, 259, 286], "ζ = 3/8*": [66, 74, 80, 86, 98, 132, 181, 200, 203, 219, 227, 268], "ζ = 3/4": [45, 50, 77, 80, 99, 119, 179, 197, 203, 222, 243, 266], "ζ = 9/8*": [44, 49, 64, 68, 75, 111, 171, 202, 205, 205, 259, 273], "ζ = 3/2": [64, 65, 85, 88, 96, 148, 185, 202, 204, 207, 222, 265]}, "(ζ, ζ, 0)": {"ζ = 0": [0, 0, 0, 74, 74, 121, 167, 207, 207, 227, 259, 286], "ζ = 1/6*": [52, 68, 80, 82, 107, 111, 186, 197, 203, 222, 236, 272], "ζ = 1/4": [68, 80, 82, 91, 107, 136, 194, 197, 209, 219, 220, 260], "ζ = 1/3*": [76, 80, 82, 90, 129, 130, 196, 200, 202, 219, 221, 257], "ζ = 1/2": [64, 65, 85, 88, 96, 148, 185, 202, 204, 207, 222, 265]}, "(0, 0, ζ)": {"ζ = 0": [0, 0, 0, 74, 74, 136, 167, 167, 207, 207, 259, 282], "ζ = 3/8*": [14, 14, 23, 73, 73, 132, 167, 167, 207, 207, 260, 282], "ζ = 3/4*": [27, 27, 45, 69, 69, 124, 167, 167, 207, 207, 262, 280], "ζ = 9/8*": [38, 38, 63, 65, 65, 113, 167, 167, 207, 207, 264, 279], "ζ = 3/2": [42, 42, 63, 63, 72, 106, 167, 167, 207, 207, 265, 279]}}, "density_of_states": {"bin_width_cm-1": 20, "percent_of_modes": [0, 1, 5, 16, 16, 6, 4, 2, 2, 13, 17, 8, 3, 7, 0]}, "mean_frequency_cm-1": 152, "mean_frequency_by_element_cm-1": {"Rb": 82, "Pr": 111, "S": 206}, "debye_temperature_of_the_mean_frequency_K": 291, "widest_gap_cm-1": 19, "branch_groups": [{"branches": 6, "range_cm-1": [0, 148], "kinetic_energy_percent": {"Rb": 49, "Pr": 42}}, {"branches": 6, "range_cm-1": [167, 286], "kinetic_energy_percent": {"S": 91}}], "zero_point_energy_meV_per_atom": 28.2, "vibrational_free_energy_meV_per_atom": {"50 K": 27, "100 K": 23, "200 K": 1, "298 K": -32, "600 K": -176, "1000 K": -427}, "vibrational_entropy_J_per_K_mol_atoms": {"50 K": 4.8, "100 K": 13.7, "200 K": 27.5, "298 K": 36.7, "600 K": 53.6, "1000 K": 66.3}, "isochoric_heat_capacity_J_per_K_mol_atoms": {"50 K": 8.8, "100 K": 16.8, "200 K": 22.3, "298 K": 23.7, "600 K": 24.6, "1000 K": 24.8}, "isochoric_specific_heat_at_298_K_J_per_g_K": 0.326, "mean_on_site_force_constant_N_per_m": {"Rb": 37, "Pr": 126, "S": 84}, "rms_displacement_along_one_axis_at_298_K_Å": {"Rb": 0.126, "Pr": 0.09, "S": 0.097}, "rms_displacement_along_one_axis_at_0_K_Å": {"Rb": 0.051, "Pr": 0.037, "S": 0.053}, "rms_displacement_by_axis_at_298_K_Å": {"Rb": {"c": 0.112, "perpendicular to c": 0.132}, "Pr": {"c": 0.101, "perpendicular to c": 0.084}, "S": {"c": 0.099, "perpendicular to c": 0.096}}}, "ground_state": {"method": "r²SCAN+rVV10", "program": "our DFT code", "energy_above_hull_meV_per_atom": 0, "magnetic_order_without_4f_moments": "none"}, "notes_on_the_results": {"notes": ["The zone's boundary is listed only where a wave doubles the cell. The softest mode there has 77% of its kinetic energy on Pr and 23% on S, and moves the atoms mostly perpendicular to c. Pr moves furthest."]}, "run_times": {"this_property": ["Our DFT code, r²SCAN+rVV10 single point, 7 runs (4 atoms, 256 k-points): 10 to 20 s each on 4 vCPUs (AMD EPYC), summing to 2.1 min.", "Our DFT code, r²SCAN+rVV10 single point, 27 runs: from 10 s (8 atoms, 128 k-points) to 21 s (16 atoms, 64 k-points) on 16 vCPUs (AMD EPYC), summing to 6.5 min.", "Our DFT code, r²SCAN DFPT permittivity and Born charges with their ground state (4 atoms, 196 k-points, 256-point k-mesh for the field's response in a reduced basis, 672-point k-mesh for the sum of the electric susceptibility): 1.9 min on 4 vCPUs (AMD EPYC).", "phonopy, phonon spectrum and thermal properties from given force constants (4 atoms): 2 s on 4 vCPUs (Intel Xeon).", "phonopy, phonon density of states from given force constants (4 atoms): 2 s on 4 vCPUs (Intel Xeon).", "phonopy, phonon dispersion from given force constants (4 atoms): 2 s on 4 vCPUs (Intel Xeon).", "Together these used 2.0 vCPU-hours."]}}